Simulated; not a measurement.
{"property": "XPS core-level shifts at a defect", "host": "β-Ga₂O₃", "formula": "Ga2O3", "space_group": "C2/m", "defect": "Be on a site of Ga next to Cl on a site of O", "symbol": "Be_Ga–Cl_O(+2)", "charge": 2, "series": ["Core-level shifts of Be in β-Ga₂O₃"], "method": "Every value is calculated by DFT, and not measured, in the plane-wave PAW program VASP 6.6.1. The cell has 170 sites, on a lattice from r²SCAN in our DFT code, with one mean-value k-point, a cutoff of 410 eV, a finer grid for the density than usual and the PAW files Be_GW, Cl_GW, Ga_d_GW and O. The start is the lowest state of this charge in an earlier search of many sites, shapes and spins, in r²SCAN and HSE06. Its relaxation is in the meta-GGA r²SCAN, as a closed shell. That state's bonds, charges and core levels are used to choose at most three atoms, within 5.5 Å of the defect. On that structure, r²SCAN, the screened hybrid HSE06 and the GGA PBEsol give each one's binding energy as the difference of two total energies (ΔSCF), without and with a whole core hole. Its electron leaves the cell, the valence electrons relax, and the atoms and the other core electrons are held. The hole has no spin, and there is no spin–orbit coupling. Such an energy holds a constant of the PAW file, so only its shift is given, from a reference in the same supercell. Our own code aligns each cell with the perfect one by its far atoms' core levels, and takes out the potential of a charged defect's images, as Kumagai and Oba's point charges (Phys. Rev. B 89, 195205) in the crystal's calculated static permittivity. Bader charges are from critic2, with the smooth valence density summed in the whole density's basins, so they can differ from all-electron ones. The warm-ups start from neutral atoms' density, which in a charged cell draws a harmless warning from VASP's mixer (BRMIX).", "definitions": "A positive shift is to a higher binding energy. It's that between two peaks of one sample, with one Fermi level, in the limit of few defects. A defect that moves the Fermi level also moves all the peaks together, which isn't counted. A charged defect's own potential is counted, with no screening by free carriers or by a nearby defect of the other sign. The initial-state part is from the Kohn–Sham core level in the ground state, and the screening part is the rest, which is negative where the electrons screen the hole better than at the reference. The final state is the one that an SCF with a closed shell reached, and there are no satellites, widths or intensities. Few atoms lie beside a dilute defect, so a shift doesn't show that its peak could be seen. A small v is a vacancy.", "lab_check": "This method missed its lab check, whose mark was a mean miss of 25%. On 36 shifts of a host's atom with one or two known bonds changed, r²SCAN's mean miss was 0.63 eV, or 56% of the measured shifts' mean size (59% in HSE06 and 52% in PBEsol). Of the 34 that were measured at 0.3 eV or more, it gave 33 the right sign and 1 almost no shift, but it gave the smaller shift of Si–H in silicon the wrong sign. All are lines of O, C, Si, Ge or As, so no metal's line was checked, and none was measured at a lone defect in a bulk crystal. They are of the same bond at a surface, at an interface or in a film, where its strain, screening and charge differ. Our shift was too large in 13 of the 14 where our defect was charged (mostly O–H), and too small in 15 of the 22 where it was neutral. On 6 shifts between two forms of a guest, mostly in heavily doped or implanted samples, r²SCAN's mean miss was 2.55 eV (89%), with every sign right. Most of that miss is from two shifts in SiO₂ between forms of opposite charge, which it made about 2.5 times too large.", "known_error": "In our tests in r²SCAN, a cell about twice as large moved 35 shifts at 16 charged defects by a mean 0.02 eV (1.5% of their mean size) and at most 0.08, and 12 shifts at 6 neutral ones by a mean 0.04 eV (6%) and at most 0.15, at a deep defect in silicon. A cutoff of 600 eV with harder PAW files for the light elements moved 20 shifts by a mean 0.01 eV (0.7%). Like atoms' core levels in the perfect cells differ by up to 0.04 eV, and mostly by under 0.01, so a shift of under 0.1 eV means little. Searching 61 defects again, with three times the random moves, found a lower state at 7 of their 183 stable charges (4%).", "notes": ["In the search for starts, another spin was too close to this closed shell to tell which is lower.", "For Be 1s, r²SCAN's initial-state shifts are rough, and so are its screening parts. The whole shifts aren't affected."], "lines": [{"line": "Cl 2p", "atom": "Cl1", "which": "the defect's own Cl", "neighbours_in_r²SCAN": "1 O at 1.69 Å, 1 Be at 2.31 Å and 1 Ga at 2.53 Å", "Bader_charge_in_r²SCAN_e": 0.08, "against": "the line of Cl_O(+1) in the same crystal", "no_value": {"r²SCAN": "With the core hole, the far atoms feel about half of the usual charge or less, by a rough test of ours. So unless a filled defect level is only polarised, the valence band may have given the defect much of an electron, leaving a hole spread over the cell, whose energy this cell can't give."}}, {"line": "Be 1s", "atom": "Be2", "which": "the defect's own Be", "neighbours_in_r²SCAN": "3 O at 1.57 to 1.62 Å and 1 Cl at 2.31 Å", "Bader_charge_in_r²SCAN_e": 1.73, "against": "the line of Be_Ga(-1) in the same crystal", "shift_eV": {"r²SCAN": 1.26, "HSE06": 1.29, "PBEsol": 1.2}, "agreement_between_methods": "The three methods agree on the sign. They span 0.09 eV, or 7% of their mean size.", "parts_in_r²SCAN_eV": {"initial_state": 1.19, "screening": 0.07}, "alignment_and_images_included_in_r²SCAN_eV": 0.94, "reference_sites_in_r²SCAN": [{"neighbours": "4 O at 1.65 to 1.83 Å", "Bader_charge_e": 1.74}]}, {"line": "O 1s", "atom": "O6", "which": "the O whose bonds the defect changes most, or one of several such, which is on or near a site of its own, 1.7 Å from the nearest part of the defect", "neighbours_in_r²SCAN": "1 Cl at 1.69 Å and 2 Ga at 1.99 to 2.20 Å", "Bader_charge_in_r²SCAN_e": -0.86, "against": "the line of O on the same kind of site in the perfect crystal", "no_value": {"r²SCAN": "With the core hole, the far atoms feel about half of the usual charge or less, by a rough test of ours. So unless a filled defect level is only polarised, the valence band may have given the defect much of an electron, leaving a hole spread over the cell, whose energy this cell can't give."}}], "structure_in_r²SCAN": {"shape": "One Cl lies 0.77 Å from a 3-fold site of O, with 1 O at 1.69 Å, 1 Be at 2.31 Å and 1 Ga at 2.53 Å. One Be lies 0.66 Å from a 4-fold site of Ga, with 3 O at 1.57 to 1.62 Å and 1 Cl at 2.31 Å. Those two atoms are 2.31 Å apart. Of the host's other atoms, these have drawn apart: Ga–O from 1.94 to 2.82 Å. The site of O that holds Cl is of kind 3 of 3, which has 3 Ga at 1.84 to 1.94 Å in the perfect crystal. The site of Ga that holds Be is of kind 1 of 2, which has 4 O at 1.84 to 1.87 Å in the perfect crystal.", "largest_force_eV_per_Å": 0.02, "triplet_above_the_closed_shell_at_this_structure_and_k_point_eV": 2.3, "nearest_and_most_shifted_atoms": {"columns": "atom, x, y and z (Å from the defect's middle), Bader charge (e), and initial-state shift (eV; Be 1s, Cl 2p, Ga 2p and O 1s) from its own site in the perfect crystal, or for one of the defect's own atoms from its reference", "rows": ["Cl1 -0.601 0.123 -0.980 +0.08 +2.49", "Be2 0.601 -0.123 0.980 +1.73 +1.19", "O3 1.336 -1.471 0.654 -1.41 +0.24", "O4 1.374 1.238 0.745 -1.42 +0.12", "O5 -0.831 -0.157 1.727 -1.43 +0.25", "O6 -2.024 0.942 -0.573 -0.86 +3.62", "Ga7 0.401 1.557 -2.815 +1.96 +1.17", "O8 -2.477 -1.730 -0.174 -1.28 +0.58", "Ga9 0.370 -1.836 -2.818 +1.94 +1.18", "O10 -1.532 1.382 -3.382 -1.30 +0.91", "O11 -0.006 2.898 -1.478 -1.29 +0.61", "O12 0.856 1.358 3.442 -1.30 +0.49", "O13 0.844 -1.669 3.407 -1.30 +0.45", "O14 3.173 -0.165 2.383 -1.30 +0.43", "Ga15 -2.987 1.331 -2.269 +1.90 +1.24", "Ga16 0.467 2.791 0.321 +1.92 +0.58", "Ga17 -2.779 -0.287 1.083 +1.99 +1.05", "O18 0.501 -0.146 -3.918 -1.29 +1.14", "O19 -2.959 1.355 2.246 -1.29 +1.05", "Ga20 -2.820 3.032 1.142 +1.95 +1.08"]}, "references": {"Be_Ga(-1)": "One Be lies on a 4-fold site of Ga, with 4 O at 1.65 to 1.83 Å. The site of Ga that holds Be is of kind 1 of 2, which has 4 O at 1.84 to 1.87 Å in the perfect crystal.", "Cl_O(+1)": "One Cl lies 0.37 Å from a 3-fold site of O, with 3 Ga at 2.27 to 2.39 Å and 5 O at 2.84 to 2.88 Å. The site of O that holds Cl is of kind 3 of 3, which has 3 Ga at 1.84 to 1.94 Å in the perfect crystal."}, "primitive_cell_Å": ["0.0000 3.0398 0.0000", "-1.3888 0.0000 5.6410", "6.1283 -1.5199 0.0022"], "supercell_matrix": [[-2, -2, -1], [-4, 1, 0], [1, -1, -2]], "nearest_image_Å": 12.6}, "run_times": ["r²SCAN relaxation in VASP, with core levels and a triplet's single point, 3 runs (170 atoms): 1,402 to 2,026 s each on 16 vCPUs (AMD EPYC, Intel Xeon).", "r²SCAN relaxation of the perfect cell in VASP, with core levels (170 atoms): 1,010 s on 16 vCPUs (AMD EPYC).", "r²SCAN single point in VASP, and its Bader charges in critic2, 4 runs (170 atoms): 614 to 903 s each on 16 vCPUs (AMD EPYC).", "r²SCAN single points without a core hole and with each, in VASP, from a semilocal warm-up, 4 runs (170 atoms): 544 to 3,164 s each on 16 vCPUs (AMD EPYC).", "HSE06 single point without a core hole, in VASP, from a semilocal warm-up, 3 runs (170 atoms): 2,408 to 2,728 s each on 16 vCPUs (AMD EPYC, Intel Xeon).", "HSE06 single point with a core hole, in VASP, from a semilocal warm-up, 5 runs (170 atoms): 2,647 to 3,815 s each on 16 vCPUs (AMD EPYC, Intel Xeon).", "PBEsol single points without a core hole and with each, in VASP, from a semilocal warm-up, 3 runs (170 atoms): 457 to 1,089 s each on 16 vCPUs (AMD EPYC).", "PBEsol single point without a core hole, in VASP, from a semilocal warm-up (170 atoms): 371 s on 16 vCPUs (AMD EPYC)."]}